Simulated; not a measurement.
{"material": "amorphous SiO₂/largely crystalline HfO₂ with an oxide layer of 50% Mg and 50% Sr, at 10.9×10¹⁴ cations/cm²", "family": "thinner and thicker dipole layers between amorphous silica and largely crystalline hafnia", "design": {"dopant": "Mg", "codopant": "Sr", "share": 50, "cations": 12}, "added_cations_1e14_per_cm2": {"Mg": 5.44, "Sr": 5.44}, "method": "Learned potentials made this structure. NEP89 quenched the two films, and PET-MAD relaxed them, and then, with every mass set to 25 u, melted the middle of the stack at 5000 K, held it at 3200 K for 4.5 ps, cooled it to 1400 K in 9 ps and then to 100 K, and relaxed it. r²SCAN at 500 eV (PAW, Γ point, dipole correction) then relaxed it for up to 12 steps, towards 0.12 eV/Å. Atoms tagged 0 stayed where the potentials put them, and those tagged 2 moved as one body. The undoped stacks' and crystalline oxides' values were calculated beforehand in the DFT code, with the same PAW files. A threshold shift is the vacuum step of a blank, which is the same stack with a layer of HfO₂, less this stack's. The blank's layer has as many cations as this one. What HSE06 adds to the blank is taken from a blank with eight. No cell was tested for whether bonds still join the silica to the hafnia.", "check_against_measurements": "At this dose the method failed its check. With La, Al and Y, mean shifts from the blank were 0.37 V off, where predicting no shift gives 0.29, though the three came out in the measured order. From the stack with no layer, which wasn't the check's zero, they were 0.20 V off. The measured values were interpolated or scaled from other doses, and the other elements and quantities are unchecked at this one. Measured with Mg alone, in other stacks: −0.2 V (Ritzenthaler et al., ICICDT 2015) and −0.5 V (Sato et al., VLSI Symposium 2008), both at unknown doses. Measured with Sr alone, in other stacks: the most negative of five caps of unknown dose (Kirsch et al., Applied Physics Letters, 2008), whose shifts were 0.25 to 0.6 V in size (Sivasubramani et al., VLSI Symposium 2007).", "limits": "There is no silicon channel, gate metal or fixed charge, and the layer was put at the interface by hand. The potentials have no explicit long-range electrostatics. PET-MAD's energies favour large dipoles more than r²SCAN's do, so it probably exaggerates differences between layers. The slab's free faces can set its gap. The melt's height is fixed by an assumed volume for each oxide, which the added thickness mostly repeats.", "note": "This is one small glass. Its step scatters from glass to glass by 0.6 to 1.2 V, depending on the layer, so only the mean of many is a prediction. A state's shares are as the DFT code divides it among the atoms, and another division would give other shares.", "zero_of_the_shifts": "The blank only adds HfO₂ to HfO₂, which should shift nothing, yet its vacuum step lies 0.41 ± 0.05 V from that of the stack with no layer, for an unknown cause. So the zero of these shifts is unsure by about that much, and those from the blank were mostly more negative than the measured ones.", "threshold_shift_of_all_cells_V": {"mean": -1.234, "standard_error": 0.091, "cells": 128, "mean_from_the_stack_with_no_layer": -0.824}, "r2SCAN": {"vacuum_step_hafnia_less_silica_eV": 1.597, "slab_gap_eV": 2.777, "highest_filled_state_shares": {"O": 0.95, "Si": 0.0, "Hf": 0.05, "Mg": 0.0, "Sr": 0.0}, "lowest_empty_state_shares": {"O": 0.71, "Si": 0.25, "Hf": 0.0, "Mg": 0.01, "Sr": 0.03}, "threshold_shift_V": -2.95, "largest_force_left_eV_per_angstrom": 0.105, "dopants": {"Mg": {"effective_coordination_number": 4.17, "oxygen_bond_angstrom": 2.028, "share_of_its_oxygens_on_Si": 0.45, "share_of_its_oxygens_on_Hf": 0.59}, "Sr": {"effective_coordination_number": 5.45, "oxygen_bond_angstrom": 2.516, "share_of_its_oxygens_on_Si": 0.45, "share_of_its_oxygens_on_Hf": 0.55}}, "Si_O_Si_bridges": 41, "oxygens_on_one_Si": 14, "O_O_bonds": 0}, "structure_from_the_learned_potentials": {"cell_angstrom": [10.5, 10.5, 30.0], "elements": "O O O O Si Si O Si Si Si Si O O Si O O O O Si O O O Si O O O Si Si O Si Si Si Si O O O O Si O O O Si O Si O O O O Si O O O O O O Si Si O Si O O O O O Si O O O O Si O O Hf O O O O O O O O O O O O O O Hf O Hf O Hf O O Hf O O O O O Hf Hf O Hf O O O O O Hf O Hf Hf Hf O Hf O Hf O Hf O O O O O O Hf Hf Hf O Hf O O O Hf Hf Hf O O O O Hf Hf O O O O O O O Mg Sr Sr Mg O O O O Mg O Sr Sr O Mg Mg Mg Sr Sr", "tags": "111001101011111101001001001001000101011101111011100000110100111010100101112111121122211222112212121121212222222112221212121211122212112121121112111111111111111111111111", "positions_angstrom": [[1.351, 5.714, 11.197], [8.628, 10.404, 11.345], [1.612, 4.209, 13.283], [1.158, 9.436, 7.489], [10.282, 9.322, 8.296], [7.36, 4.204, 11.897], [0.363, 1.089, 11.635], [3.871, 9.848, 6.804], [1.907, 1.639, 11.453], [7.702, 5.45, 6.755], [3.789, 0.167, 9.666], [4.628, 6.958, 11.332], [4.616, 8.598, 13.609], [1.598, 5.715, 12.823], [6.94, 8.431, 11.044], [1.802, 3.086, 10.687], [6.388, 6.367, 6.556], [2.812, 1.546, 12.756], [8.786, 3.986, 9.148], [4.925, 8.612, 6.634], [10.283, 4.425, 9.506], [4.45, 1.598, 9.125], [5.206, 7.167, 7.317], [10.175, 0.376, 14.495], [5.641, 7.363, 8.882], [8.546, 9.056, 5.716], [5.8, 5.799, 15.398], [4.771, 2.083, 7.612], [7.656, 3.997, 6.021], [1.281, 4.526, 10.121], [1.164, 9.407, 5.878], [3.706, 4.853, 8.212], [9.131, 0.048, 6.118], [4.821, 4.933, 9.408], [3.899, 6.18, 7.276], [8.059, 3.466, 10.493], [9.299, 10.493, 7.748], [7.4, 9.601, 12.139], [6.666, 9.909, 8.746], [6.276, 3.124, 12.442], [9.624, 7.906, 7.835], [10.225, 10.106, 11.314], [5.572, 6.101, 13.717], [8.858, 9.939, 14.727], [4.731, 9.642, 10.476], [0.422, 7.996, 5.469], [2.452, 0.534, 10.403], [6.742, 5.5, 11.048], [5.488, 6.107, 10.298], [3.931, 3.467, 7.38], [6.352, 2.299, 7.48], [4.395, 0.877, 6.569], [0.125, 0.099, 5.412], [2.744, 9.601, 5.619], [5.458, 7.17, 16.214], [0.593, 8.354, 13.785], [9.46, 7.758, 6.199], [3.076, 6.315, 13.186], [7.792, 2.586, 6.826], [8.871, 6.288, 5.979], [7.952, 9.079, 13.557], [6.319, 0.26, 12.174], [8.536, 4.611, 12.865], [8.246, 1.367, 5.836], [6.039, 8.927, 9.771], [8.867, 2.793, 8.037], [1.95, 9.029, 14.155], [2.251, 5.004, 8.91], [7.91, 5.144, 8.361], [4.492, 7.125, 13.027], [3.472, 9.816, 8.391], [0.061, 9.519, 9.848], [0.372, 0.843, 16.491], [4.768, 0.603, 14.954], [1.403, 9.588, 24.585], [0.516, 6.71, 13.509], [0.314, 6.008, 20.441], [1.745, 1.99, 15.907], [6.388, 2.493, 17.466], [6.646, 6.09, 24.588], [9.243, 2.173, 16.567], [8.232, 9.641, 20.926], [1.718, 7.838, 22.768], [9.461, 9.593, 24.536], [9.458, 6.098, 24.543], [0.356, 4.006, 18.445], [8.222, 2.554, 20.955], [5.498, 0.841, 24.157], [4.248, 4.348, 22.575], [8.09, 6.094, 23.066], [5.815, 0.904, 19.923], [4.004, 7.918, 20.404], [4.248, 0.841, 22.57], [6.974, 4.343, 22.772], [7.492, 1.029, 16.784], [6.973, 0.842, 22.772], [0.33, 9.713, 20.582], [4.204, 6.1, 24.533], [5.828, 8.086, 19.767], [0.436, 7.976, 18.848], [5.502, 4.342, 24.16], [9.693, 0.892, 20.393], [6.972, 7.842, 22.775], [6.887, 2.628, 19.437], [1.721, 0.841, 22.768], [9.5, 0.842, 22.582], [9.46, 2.592, 24.537], [6.647, 9.592, 24.588], [1.719, 4.344, 22.762], [2.836, 9.59, 23.052], [4.205, 9.593, 24.525], [9.845, 8.222, 17.2], [1.726, 9.736, 19.01], [0.256, 0.84, 24.163], [9.499, 4.344, 22.583], [5.498, 7.841, 24.161], [0.361, 0.923, 18.604], [0.256, 4.341, 24.164], [8.324, 6.159, 20.864], [0.253, 7.839, 24.166], [9.654, 6.282, 17.162], [1.402, 6.087, 24.586], [6.29, 9.965, 17.35], [1.403, 2.594, 24.579], [8.273, 4.149, 18.814], [3.064, 8.149, 18.716], [6.9, 9.734, 19.323], [2.839, 6.092, 23.055], [8.088, 9.592, 23.064], [4.205, 2.593, 24.524], [9.699, 4.369, 20.383], [6.647, 2.592, 24.584], [3.085, 3.943, 18.674], [3.078, 9.607, 20.903], [8.09, 2.592, 23.063], [9.481, 4.2, 17.065], [2.837, 2.593, 23.05], [2.936, 0.86, 18.802], [0.242, 2.606, 20.647], [9.501, 7.839, 22.582], [8.406, 8.281, 18.7], [3.924, 4.251, 20.406], [9.656, 7.745, 20.45], [4.248, 7.84, 22.572], [9.851, 8.373, 14.897], [5.767, 4.227, 19.83], [1.042, 9.48, 16.99], [3.068, 2.565, 20.966], [8.186, 0.894, 18.824], [3.212, 6.099, 20.799], [6.142, 1.322, 13.727], [6.935, 6.234, 18.414], [1.766, 5.999, 18.353], [5.299, 9.102, 15.705], [4.838, 4.516, 15.673], [0.059, 8.962, 12.355], [7.665, 0.739, 14.761], [10.114, 4.504, 15.275], [3.361, 10.291, 13.799], [8.811, 9.871, 16.423], [10.305, 2.749, 13.837], [6.918, 1.391, 10.13], [7.388, 5.491, 15.679], [3.965, 0.863, 20.539], [1.654, 2.509, 19.204], [8.945, 5.759, 14.443], [3.963, 2.287, 16.918], [3.911, 3.755, 13.628]]}, "structure_after_r2SCAN": {"cell_angstrom": [10.5, 10.5, 30.0], "elements": "O O O O Si Si O Si Si Si Si O O Si O O O O Si O O O Si O O O Si Si O Si Si Si Si O O O O Si O O O Si O Si O O O O Si O O O O O O Si Si O Si O O O O O Si O O O O Si O O Hf O O O O O O O O O O O O O O Hf O Hf O Hf O O Hf O O O O O Hf Hf O Hf O O O O O Hf O Hf Hf Hf O Hf O Hf O Hf O O O O O O Hf Hf Hf O Hf O O O Hf Hf Hf O O O O Hf Hf O O O O O O O Mg Sr Sr Mg O O O O Mg O Sr Sr O Mg Mg Mg Sr Sr", "tags": "111001101011111101001001001001000101011101111011100000110100111010100101112111121122211222112212121121212222222112221212121211122212112121121112111111111111111111111111", "positions_angstrom": [[1.278, 5.779, 11.177], [8.545, 10.409, 11.29], [1.516, 4.283, 13.26], [1.158, 9.436, 7.489], [10.282, 9.322, 8.296], [7.34, 4.257, 11.884], [0.272, 1.118, 11.559], [3.871, 9.848, 6.804], [1.812, 1.672, 11.411], [7.702, 5.45, 6.755], [3.746, 0.181, 9.67], [4.565, 6.957, 11.303], [4.508, 8.638, 13.575], [1.502, 5.794, 12.815], [6.875, 8.439, 11.004], [1.741, 3.133, 10.681], [6.388, 6.367, 6.556], [2.703, 1.564, 12.715], [8.786, 3.986, 9.148], [4.925, 8.612, 6.634], [10.277, 4.456, 9.457], [4.45, 1.598, 9.125], [5.206, 7.167, 7.317], [9.952, 0.435, 14.444], [5.641, 7.363, 8.882], [8.546, 9.056, 5.716], [5.734, 5.802, 15.332], [4.771, 2.083, 7.612], [7.656, 3.997, 6.021], [1.252, 4.577, 10.117], [1.164, 9.407, 5.878], [3.706, 4.853, 8.212], [9.131, 0.048, 6.118], [4.827, 4.939, 9.396], [3.899, 6.18, 7.276], [8.064, 3.494, 10.492], [9.299, 10.493, 7.748], [7.293, 9.634, 12.078], [6.553, 9.952, 8.74], [6.23, 3.174, 12.354], [9.624, 7.906, 7.835], [10.144, 10.125, 11.304], [5.507, 6.13, 13.65], [8.616, 10.045, 14.663], [4.62, 9.596, 10.476], [0.422, 7.996, 5.469], [2.389, 0.602, 10.333], [6.747, 5.549, 11.014], [5.466, 6.124, 10.3], [3.931, 3.467, 7.38], [6.352, 2.299, 7.48], [4.395, 0.877, 6.569], [0.125, 0.099, 5.412], [2.744, 9.601, 5.619], [5.529, 7.221, 16.11], [0.436, 8.424, 13.835], [9.46, 7.758, 6.199], [2.982, 6.385, 13.158], [7.792, 2.586, 6.826], [8.871, 6.288, 5.979], [7.776, 9.118, 13.508], [6.212, 0.295, 12.038], [8.513, 4.68, 12.842], [8.246, 1.367, 5.836], [5.955, 8.952, 9.765], [8.867, 2.793, 8.037], [1.811, 9.064, 14.208], [2.251, 5.004, 8.91], [7.91, 5.144, 8.361], [4.412, 7.156, 13.003], [3.472, 9.816, 8.391], [0.029, 9.513, 9.85], [0.019, 0.979, 16.504], [4.609, 0.729, 14.838], [0.844, 9.773, 24.519], [0.406, 6.774, 13.506], [-0.239, 6.162, 20.401], [1.412, 2.059, 15.822], [5.982, 2.603, 17.307], [6.086, 6.275, 24.522], [8.874, 2.301, 16.438], [7.693, 9.841, 20.848], [1.158, 8.023, 22.702], [8.901, 9.778, 24.469], [8.898, 6.282, 24.476], [-0.199, 4.15, 18.429], [7.682, 2.725, 20.864], [4.939, 1.025, 24.09], [3.688, 4.532, 22.509], [7.53, 6.278, 23.0], [5.307, 1.071, 19.783], [3.506, 8.088, 20.356], [3.688, 1.025, 22.504], [6.414, 4.527, 22.706], [7.107, 1.157, 16.655], [6.413, 1.026, 22.706], [-0.192, 9.887, 20.561], [3.644, 6.285, 24.467], [5.317, 8.296, 19.696], [-0.038, 8.142, 18.852], [4.942, 4.527, 24.093], [9.178, 1.058, 20.357], [6.412, 8.027, 22.708], [6.413, 2.775, 19.303], [1.162, 1.025, 22.702], [8.941, 1.027, 22.516], [8.9, 2.776, 24.47], [6.087, 9.777, 24.522], [1.159, 4.529, 22.696], [2.276, 9.774, 22.986], [3.645, 9.778, 24.459], [9.411, 8.353, 17.2], [1.246, 9.884, 19.026], [-0.304, 1.025, 24.097], [8.94, 4.529, 22.517], [4.938, 8.026, 24.094], [-0.106, 1.082, 18.576], [-0.304, 4.526, 24.097], [7.763, 6.35, 20.776], [-0.306, 8.024, 24.1], [9.251, 6.434, 17.085], [0.843, 6.272, 24.52], [5.918, 10.087, 17.222], [0.843, 2.779, 24.513], [7.758, 4.314, 18.72], [2.568, 8.293, 18.672], [6.418, 9.905, 19.234], [2.279, 6.276, 22.988], [7.528, 9.777, 22.998], [3.646, 2.777, 24.458], [9.165, 4.509, 20.319], [6.087, 2.776, 24.517], [2.575, 4.099, 18.609], [2.556, 9.781, 20.826], [7.531, 2.776, 22.996], [8.996, 4.351, 16.953], [2.278, 2.778, 22.984], [2.448, 1.018, 18.73], [-0.282, 2.766, 20.626], [8.941, 8.024, 22.516], [7.933, 8.432, 18.652], [3.415, 4.413, 20.346], [9.138, 7.909, 20.418], [3.688, 8.025, 22.506], [9.642, 8.417, 14.867], [5.241, 4.326, 19.727], [0.614, 9.614, 16.977], [2.537, 2.735, 20.886], [7.728, 1.05, 18.701], [2.71, 6.266, 20.706], [5.956, 1.383, 13.574], [6.449, 6.385, 18.533], [1.228, 6.133, 18.337], [5.183, 9.13, 15.598], [4.646, 4.639, 15.618], [-0.028, 9.005, 12.361], [7.442, 0.822, 14.62], [10.025, 4.637, 15.335], [3.186, 10.349, 13.812], [8.439, 9.962, 16.323], [10.223, 2.857, 13.917], [6.911, 1.446, 10.102], [7.288, 5.31, 15.536], [3.476, 1.041, 20.481], [1.144, 2.686, 19.2], [8.922, 5.894, 14.412], [3.546, 2.381, 16.964], [3.787, 3.768, 13.635]]}, "run_times": ["melt and quench of 2 cells with the learned potential PET-MAD, 64 runs (168 atoms): 3,238 to 5,884 s each on 4 vCPUs (AMD EPYC, Intel Xeon).", "r²SCAN relaxation, 128 runs (168 atoms): 125 to 979 s each on 16 vCPUs (AMD EPYC, Intel Xeon).", "HSE06 single point, 4 runs (168 atoms): 448 to 914 s each on 16 vCPUs (AMD EPYC, Intel Xeon)."]}